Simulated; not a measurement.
{"subject": "Diffusion of one Zn adatom on Ru(0001)", "series": ["Adatoms on Ru(0001), in which the adatom changes", "Zn adatoms on metals' close-packed faces, in which the substrate's metal changes"], "substrate": "The cell has Ru₆₄ and one adatom, in 10.79 × 10.79 Å at 60°, and is 21.9 Å high. It was cut from the hcp crystal (a = 2.697 Å in r²SCAN+rVV10, and r²SCAN+rVV10's c/a of 1.577), with close-packed rows along x, and its lowest 32 atoms are held. The clean slab was relaxed in each semilocal method, also from one random shake, which found nothing lower by over 0.02 eV. No other reconstruction was tried, whatever the real face does.", "method": {"r²SCAN+rVV10": "Plane-wave PAW in the DFT code, with a cutoff of 450 eV (the middle of a smooth one), 3 × 3 k-points centred on Γ, Gaussian smearing of 0.15 eV extrapolated to zero, and a dipole correction. Sites and saddles were run without spin, unless a test of each found a lower magnetic state. Each site and saddle is converged to 0.03 eV/Å on DFT's own forces, and each saddle's DFT curvature along its path is negative or nearly zero, unless a doubt says otherwise. Forces had an SCF tolerance of 1e-6 eV an atom, which is looser than the default. Each energy had the default, and the program's search for lower electronic states.", "PBEsol": "Converged in the same way at its own lattice constant (-0.2%), with a cutoff of 420 eV. Its points began at r²SCAN+rVV10's, and it had no search of its own for other sites or paths.", "RPBE": "Converged in the same way at its own lattice constant (+1.4%), with a cutoff of 420 eV. Its points began at r²SCAN+rVV10's, and it had no search of its own for other sites or paths.", "search": "The learned potential PET-MAD-S v1.6.0 and then PET-OMAD-S v1.0.0, corrected to this case's 12 r²SCAN+rVV10 points, proposed the structures. From 6 unlike places it found 2 sites and traced 1 path between sites, and 4 exchanges with one surface atom, of which DFT followed the lowest if it came within about 0.6 eV of the hops. Every energy here is DFT's, but which sites a saddle joins, and the stability of each point in other directions, rest on that corrected potential. An exchange that DFT didn't follow can still end far below the adatom's lowest site.", "left_out": "The energies have no zero-point or thermal part, and no spin–orbit coupling. The cell is neutral, and the surface has no defects but those named."}, "known_errors": ["Against 87 measured barriers on flat faces, mostly of metals, r²SCAN+rVV10's median error is 26% (0.08 eV), more often too high than too low, which misses our mark of 20%. Between cases that share an adatom or a substrate and differ by over 0.1 eV, it has the right order in 169 of 186 pairs, with a mean error of 47% of the mean difference. The measurements have errors too, and those of different laboratories sometimes differ severalfold. On the 67 that all three have, the median errors are 25% in r²SCAN+rVV10, 26% in PBEsol and 19% in RPBE.", "Against 26 measured adsorption energies of metal atoms, nearly all on metals, r²SCAN+rVV10's median error is 26% (0.53 eV; always guessing the measured median gives 15%), and it binds too strongly in 21. That misses our mark of 10%.", "A harder search from other starts, begun on another potential, was made for 24 random cases of this sort. It changed none of 31 barriers by over 0.03 eV, and 2 more had a value in only one of the searches. Rearranged structures are only met by chance, and it met one over 0.1 eV below the usual search's lowest in 1 of those cases. In one its lowest site was 1.6 eV (20%) higher.", "In 15 random cases on flat metals, two more layers with a finer k-mesh and more vacuum changed barriers by a mean of 0.01 eV (2% of their mean size) and at most 0.03 eV, and adsorption energies by a mean of 0.04 eV (1% or less of their mean size) and at most 0.14 eV. In 1 case the larger cell gave no barrier. In one more the two cells' lowest sites were unlike structures, 2.8 eV apart.", "In 11 random cases on flat metals, a wider cell changed barriers by a mean of 0.01 eV (3% of their mean size) and at most 0.07 eV, and adsorption energies by a mean of 0.04 eV (1% of their mean size) and at most 0.11 eV. In one more the two cells' lowest sites were unlike structures, 1.1 eV apart."], "meanings": "An adsorption energy is from the clean slab and the free atom, and is negative where the atom binds. A barrier for hopping is the highest saddle on the lowest route that was found from the adatom's lowest site to a copy of it, less that site's energy. A structure counts as rearranged, and not as a site, if an atom of the slab has left its place, or if the adatom lies over 2 Å below where it would touch the slab from above (by covalent radii).", "doubts": ["Some of these results are doubtful; see the notes after them."], "energies_eV": {"barrier for hopping, in the easiest direction": {"r²SCAN+rVV10": 0.1, "PBEsol": 0.099, "RPBE": 0.074}, "adsorption energy": {"r²SCAN+rVV10": -2.072, "PBEsol": -1.98, "RPBE": -1.23}}, "agreement_between_methods": ["The barrier for hopping spans 0.026 eV among these 3 methods, or 29% of their mean size.", "The adsorption energy spans 0.842 eV among these 3 methods, or 48% of their mean size.", "They agree on the sign of each energy that more than one of them gives."], "rates_per_second": {"about": "At 25, 100, 250 and 400 °C, for crossing one copy of that saddle from the site that its barrier counts from, by transition-state theory with no tunnelling or recrossing. Every method takes r²SCAN+rVV10's prefactors, which treat the adatom alone, on a held slab, as a quantum harmonic oscillator. The prefactors haven't been checked against measurements, and an error of 0.1 eV in a barrier changes a rate 49-fold at 25 °C and 5.6-fold at 400 °C.", "hopping, in the easiest direction": {"prefactor": "1.9e12, 1.9e12, 1.9e12, 1.9e12 (from vibrations of 2.5, 2.5 and 5.5 THz at the site, and 3.2 and 5.5 THz across the saddle)", "note": "The barrier is under 3 kT from 25 °C in RPBE, and from 250 °C in r²SCAN+rVV10 and PBEsol. The motion is then no longer by separate hops, and the rate is only a scale.", "r²SCAN+rVV10": "3.8e10, 8.3e10, 2.0e11, 3.3e11", "PBEsol": "4.0e10, 8.6e10, 2.1e11, 3.4e11", "RPBE": "1.0e11, 1.9e11, 3.6e11, 5.2e11", "fastest_over_slowest": "2.8, 2.2, 1.8, 1.6"}}, "routes_in_r²SCAN+rVV10": {"barrier for hopping, in the easiest direction": "Routes of this height span the whole plane. On the corrected potential one of them has 2 moves, of 1.6 and 1.6 Å, and advances by (2.7, 0.0) Å."}, "sites_and_saddles_in_r²SCAN+rVV10": {"lowest site": {"place": "an hcp hollow (above an atom of the second layer)", "nearest_neighbours_A": "3 Ru at 2.54", "height_over_the_clean_slab's_outermost_atom_A": 1.96, "most_displaced_atom_of_the_slab": "Ru, by 0.07 Å", "adatom's_Bader_charge_e": 0.22, "adatom's_Hirshfeld_moment_muB": 0.0, "change_in_the_work_function_eV": -0.38, "atoms_around_the_adatom_A": "Zn 0.00 0.00 0.00; Ru 0.00 1.62 -1.95; Ru -1.41 -0.81 -1.95; Ru 1.40 -0.81 -1.95; Ru 2.70 1.56 -1.96; Ru 0.00 -3.12 -1.96; Ru -2.70 1.56 -1.96; Ru 0.00 0.00 -4.01"}, "saddle of the hop": {"energy_over_the_lowest_site_eV": 0.1, "place": "a bridge", "nearest_neighbours_A": "2 Ru at 2.47", "height_over_the_clean_slab's_outermost_atom_A": 2.01, "most_displaced_atom_of_the_slab": "Ru, by 0.08 Å", "adatom's_Bader_charge_e": 0.23, "adatom's_Hirshfeld_moment_muB": 0.0, "change_in_the_work_function_eV": -0.42, "adatom's_rough_share_of_the_motion_along_the_path": 0.99, "atoms_around_the_adatom_A": "Zn 0.00 0.00 0.00; Ru 0.69 -1.25 -2.02; Ru -0.74 1.22 -2.02; Ru 2.00 1.16 -1.99; Ru -2.04 -1.18 -1.99; Ru 0.65 3.49 -2.01; Ru 3.35 -1.18 -2.01; Ru -0.70 -3.52 -2.01; Ru -3.40 1.16 -2.01; Ru -0.70 -0.40 -4.07"}, "other site 1": {"energy_over_the_lowest_site_eV": 0.015, "place": "an fcc hollow (above no atom of the second layer)", "nearest_neighbours_A": "3 Ru at 2.55", "height_over_the_clean_slab's_outermost_atom_A": 1.98, "most_displaced_atom_of_the_slab": "Ru, by 0.06 Å", "adatom's_Bader_charge_e": 0.23, "adatom's_Hirshfeld_moment_muB": 0.0, "change_in_the_work_function_eV": -0.41, "atoms_around_the_adatom_A": "Zn 0.00 0.00 0.00; Ru -1.40 0.81 -1.97; Ru 1.40 0.81 -1.97; Ru 0.00 -1.62 -1.97; Ru 0.00 3.11 -1.98; Ru 2.69 -1.55 -1.98; Ru -2.69 -1.55 -1.98"}}, "clean_surface": {"work_function_eV": {"r²SCAN+rVV10": 5.15, "PBEsol": 5.18, "RPBE": 4.85}, "top_layer's_d_band_centre_from_the_Fermi_level_eV": {"r²SCAN+rVV10": {"Ru": -1.57}}}, "free_atom": {"moment_muB": {"r²SCAN+rVV10": 0.0, "PBEsol": 0.0, "RPBE": 0.0}}, "notes_on_the_results": {"doubts": ["For the lowest site, saddle of the hop and other site 1, the program warned in r²SCAN+rVV10 that it couldn't rule out a lower magnetic state."]}, "run_times": ["r²SCAN+rVV10 relaxation of a bulk metal in the DFT code (2 atoms): 12 s on 8 vCPUs (AMD EPYC).", "r²SCAN+rVV10 relaxation of a clean slab (64 atoms): 898 s on 16 vCPUs (AMD EPYC).", "search for sites and paths on the learned potential PET-MAD-S v1.6.0 (65 atoms): 127 s on 8 vCPUs (Intel Xeon).", "r²SCAN+rVV10 single points that steer the search in the DFT code, 2 runs (65 atoms): 56 to 208 s each on 16 vCPUs (AMD EPYC 9755, Intel Xeon).", "search for sites and paths on the learned potential PET-OMAD-S v1.0.0, corrected to the DFT points so far, 2 runs (65 atoms): 146 to 155 s each on 8 vCPUs (AMD EPYC).", "r²SCAN+rVV10 points that settle a minimum, and its search for lower states, in the DFT code, 2 runs (65 atoms): 1,257 to 1,359 s each on 16 vCPUs (AMD EPYC).", "r²SCAN+rVV10 points that settle a saddle, and its search for lower states, in the DFT code (65 atoms): 1,139 s on 16 vCPUs (AMD EPYC).", "r²SCAN+rVV10 single point of a clean slab, with the search for lower states, in the DFT code (64 atoms): 752 s on 16 vCPUs (AMD EPYC).", "r²SCAN+rVV10 states of a free atom in the DFT code (1 atoms): 23 s on 8 vCPUs (AMD EPYC).", "r²SCAN+rVV10 single points for the adatom's vibrations in the DFT code, 2 runs (65 atoms): 197 to 568 s each on 16 vCPUs (AMD EPYC, Intel Xeon).", "PBEsol relaxation of a bulk metal in the DFT code (2 atoms): 8 s on 8 vCPUs (AMD EPYC).", "PBEsol relaxation of a clean slab, 2 runs (64 atoms): 13 to 207 s each on 16 vCPUs (AMD EPYC).", "PBEsol single point of a clean slab, with the search for lower states, in the DFT code (64 atoms): 151 s on 16 vCPUs (AMD EPYC).", "PBEsol states of a free atom in the DFT code (1 atoms): 11 s on 8 vCPUs (AMD EPYC).", "PBEsol points that settle a minimum, and its search for lower states, in the DFT code, 2 runs (65 atoms): 180 to 273 s each on 16 vCPUs (AMD EPYC).", "PBEsol points that settle a saddle, and its search for lower states, in the DFT code (65 atoms): 919 s on 16 vCPUs (Intel Xeon).", "RPBE relaxation of a bulk metal in the DFT code (2 atoms): 8 s on 8 vCPUs (AMD EPYC).", "RPBE relaxation of a clean slab, 2 runs (64 atoms): 14 to 187 s each on 16 vCPUs (AMD EPYC).", "RPBE single point of a clean slab, with the search for lower states, in the DFT code (64 atoms): 196 s on 16 vCPUs (AMD EPYC).", "RPBE states of a free atom in the DFT code (1 atoms): 7 s on 8 vCPUs (AMD EPYC).", "RPBE points that settle a minimum, and its search for lower states, in the DFT code, 2 runs (65 atoms): 295 to 421 s each on 16 vCPUs (Intel Xeon).", "RPBE points that settle a saddle, and its search for lower states, in the DFT code (65 atoms): 426 s on 16 vCPUs (Intel Xeon)."]}